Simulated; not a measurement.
{"formula": "Ca2Cu3AuGa4", "space_group": "P-4m2", "property": "orbital make-up of the electronic states", "method": {"name": "r²SCAN, with Löwdin's projections of the states", "program": "our DFT code", "known_error": "In our tests on 61 crystals, our DFT code and VASP agreed within 0.05 eV on a centre and 1 point on a share nine times in ten, but another choice of orbitals often changes a share by 10 to 60% of itself, and typically moves a centre by 0.1 eV, or by 0.3 for an early metal's d and 0.7 for a metal's p."}, "notes": ["Our DFT code projects the states on free atoms' orbitals, made orthogonal by Löwdin's method, and our own script averages over energy, so counts and shares are approximate.", "A shell's centre is the mean energy of the middle 80% of its filled states, over all its element's atoms, and its marks are the means around their 10% and 90% points. Its count includes its share of the bonds, so a formally empty shell has one too.", "Energies are from the Fermi level, and states are counted down to −12 eV, or −17 for Ga 4s and Ga 4p. A shell may have gaps between its marks, so its centre is a mean and needn't be a level. Weight in a distant band can pull a mark far out, and the centre too.", "Densities of states are of both spins, and are converged to about 5%, except beside narrow peaks and in dips. Those at the Fermi level are averaged over about 0.1 eV, so beside a steep edge they take in its tail.", "The rest of the states lies in shells that aren't named, such as most elements' outer s, or in no orbital, as between the atoms. Most metals' empty p shells aren't projected on, so their neighbours' counts and shares take in part of that weight.", "The empty d shell of Ca is projected on for the shares, and not for the counts.", "The d shell of Ca is wide enough to take in part of the neighbours' states, so its weight at the Fermi level can be too high.", "These states are calculated without spin–orbit coupling, which would split Au 5d."], "values": {"filled_shells": {"Cu 3d": {"electrons_per_atom": 9.7, "centre_eV": -3.3, "lower_mark_eV": -4.0, "upper_mark_eV": -2.5}, "Au 5d": {"electrons_per_atom": 9.6, "centre_eV": -5.29, "lower_mark_eV": -6.4, "upper_mark_eV": -3.6}, "Ga 4s": {"electrons_per_atom": 1.4, "centre_eV": -6.38, "lower_mark_eV": -9.0, "upper_mark_eV": -1.7}, "Ga 4p": {"electrons_per_atom": 2.7, "centre_eV": -2.76, "lower_mark_eV": -6.6, "upper_mark_eV": -0.4}}, "states_at_the_fermi_level_per_eV_per_atom": 0.42, "mean_states_per_eV_per_atom_in_ranges_from_the_fermi_level": {"−1.5 to 0 eV": 0.44, "−0.3 to 0 eV": 0.43, "0 to 0.3 eV": 0.39, "0 to 1.5 eV": 0.35}, "shares_at_the_fermi_level_percent": {"Ga 4p": 54, "Ca 3d": 21, "Cu 3d": 8, "Ga 4s": 4, "Au 5d": 3, "the rest": 10}, "states_at_the_fermi_level_per_eV_per_atom_of_its_element": {"Ca 3d": 0.43, "Cu 3d": 0.11, "Au 5d": 0.12, "Ga 4s": 0.045, "Ga 4p": 0.56}}, "structure": {"cell": {"a": 4.185, "c": 10.31}, "sites": [["Ca", "2g", 0, 0.5, 0.2538], ["Cu", "1a", 0, 0, 0], ["Cu", "2g", 0, 0.5, 0.6284], ["Au", "1b", 0.5, 0.5, 0], ["Ga", "1c", 0.5, 0.5, 0.5], ["Ga", "1d", 0, 0, 0.5], ["Ga", "2g", 0, 0.5, 0.8616]], "relaxed_in": "r²SCAN", "starting_structure": "a calculated one from the Alexandria database"}, "ground_state": {"method": "r²SCAN", "program": "our DFT code", "energy_above_hull_meV_per_atom": 55, "magnetic_order": "none"}, "notes_on_the_results": {"notes": ["Within 1.5 eV of the Fermi level the density of states, per eV and atom and averaged over about 0.1 eV, is highest (0.49) at −0.40 eV. Within 1.5 eV of the Fermi level it is lowest (0.28) at +1.25 eV."]}, "run_times": {"this_property": ["Our DFT code, r²SCAN single point with density of states, 2 runs (10 atoms, 324 k-points, 1,792-point k-mesh for the density of states): 39 to 49 s each on 16 vCPUs (AMD EPYC).", "Of these, the runs added for the analysis of the shells (methods run: r²SCAN) used 10 vCPU-minutes.", "Of these, the runs added for the analysis of the Fermi level (methods run: r²SCAN) used 13 vCPU-minutes.", "A calculation may also rest on runs that weren't added for it."]}}